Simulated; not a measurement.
{"formula": "Ca4ScTa3N8", "space_group": "R-3m", "property": "Bader charges", "method": {"name": "r²SCAN, with Bader's analysis of the density", "program": "our DFT code", "known_error": "In our tests on over 100 crystals, our DFT code's and VASP's mean charges of an element differed by 0.01 e in the median, and by about 0.3 e at most, in perchlorates, where our DFT code's match a calculation with all the electrons."}, "notes": ["A Bader charge is not an oxidation state: in a salt it's usually smaller, and in an alloy it also counts how the atoms share the space.", "Our own script averages the atoms' charges, and gives any maximum of the density on a bond between two like atoms of a non-metal or metalloid to those atoms.", "Electrons between the atoms, as in an electride, count as an atom's unless the density has a maximum there.", "The values leave out spin–orbit coupling."], "structure": {"cell": {"a": 6.384, "c": 16.579}, "sites": [["Ca", "3a", 0, 0, 0], ["Ca", "9e", 0.5, 0, 0], ["Sc", "3b", 0, 0, 0.5], ["Ta", "9d", 0.5, 0, 0.5], ["N", "6c", 0, 0, 0.2375], ["N", "18h", 0.161, 0.839, 0.0967]], "relaxed_in": "r²SCAN", "starting_structure": "a calculated one from the Alexandria database"}, "values": {"mean_charges_e": {"Ca": 1.38, "Sc": 1.87, "Ta": 2.41, "N": -1.83}, "mean_basin_volumes_Å3": {"Ca": 11.3, "Sc": 8.6, "Ta": 10.6, "N": 13.7}}, "ground_state": {"method": "r²SCAN", "program": "our DFT code", "energy_above_hull_meV_per_atom": 19, "magnetic_order": "none"}, "notes_on_the_results": {"notes": ["The remaining notes are on the crystal's structure and ground state.", "The ground state's Fermi level lies about 1.3 eV above a gap of about 0.5 eV, with 2 electrons between them for every 16 atoms."]}, "run_times": {"this_property": ["Our DFT code, r²SCAN single point with Bader charges (16 atoms, 11×11×11 k-mesh): 18 s on 16 vCPUs (AMD EPYC)."]}}